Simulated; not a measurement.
{"formula": "Sr2La2CoW2O12", "space_group": "R-3m", "property": "Raman spectrum", "method": {"name": "harmonic modes at Γ, from force constants by displacements in r²SCAN+U", "program": "The DFT code, with our own scripts for the modes and their symmetries", "known_error": "In our tests on 11 magnets with a gap, ten of them with a U, half of 62 measured Raman lines were met within 1.2%, and nine in ten within 3.8%; none of those crystals had an imaginary mode at Γ."}, "notes": ["Only a few kinds of bond are examined in naming a mode's motion, so it may also stretch others.", "Scattering by magnons is left out.", "A negative frequency is an imaginary one.", "The values leave out spin–orbit coupling.", "The remaining notes are on the crystal's structure and ground state.", "In our tests on oxides, the gap in r²SCAN with a U missed measured ones by 0.5 eV on average, and was about as often too wide as too narrow.", "r²SCAN+U can choose the wrong magnetic order, or give one to a crystal that really has none."], "caution": "Some of these results are doubtful; see the notes after them.", "values": {"lines_allowed_by_symmetry": 16, "strongest_line_cm-1": null, "strongest_line_percent_of_area": null, "strongest_line_efficiency_1e-9_per_cm_per_sr": null, "total_efficiency_1e-9_per_cm_per_sr": null, "lines": [{"frequency_cm-1": -123, "symmetry": "Eg", "kinetic_energy_and_motion": "O 91%"}, {"frequency_cm-1": 71, "symmetry": "Eg", "kinetic_energy_and_motion": "La 82%"}, {"frequency_cm-1": 98, "symmetry": "A1g", "kinetic_energy_and_motion": "La 79%, W 16%"}, {"frequency_cm-1": 113, "symmetry": "A1g", "kinetic_energy_and_motion": "Sr 81%"}, {"frequency_cm-1": 122, "symmetry": "Eg", "kinetic_energy_and_motion": "W 42%, O 40%, Sr 15%"}, {"frequency_cm-1": 127, "symmetry": "Eg", "kinetic_energy_and_motion": "Sr 80%"}, {"frequency_cm-1": 170, "symmetry": "A1g", "kinetic_energy_and_motion": "W 64%"}, {"frequency_cm-1": 238, "symmetry": "Eg", "kinetic_energy_and_motion": "O 96%"}, {"frequency_cm-1": 299, "symmetry": "Eg", "kinetic_energy_and_motion": "O 71%, W 24%"}, {"frequency_cm-1": 423, "symmetry": "Eg", "kinetic_energy_and_motion": "O 99%"}, {"frequency_cm-1": 434, "symmetry": "A1g", "kinetic_energy_and_motion": "O 90%"}, {"frequency_cm-1": 438, "symmetry": "A1g", "kinetic_energy_and_motion": "O 99%"}, {"frequency_cm-1": 551, "symmetry": "Eg", "kinetic_energy_and_motion": "O 100%; stretches W–O"}, {"frequency_cm-1": 684, "symmetry": "Eg", "kinetic_energy_and_motion": "O 95%; stretches W–O"}, {"frequency_cm-1": 771, "symmetry": "A1g", "kinetic_energy_and_motion": "O 94%; stretches W–O"}, {"frequency_cm-1": 869, "symmetry": "A1g", "kinetic_energy_and_motion": "O 99%; stretches W–O"}], "optical_modes_by_where_symmetry_allows_them": {"Raman": "7A1g + 9Eg", "infrared": "7A2u + 9Eu", "neither Raman nor infrared": "2A1u + 2A2g"}}, "structure": {"cell": {"a": 5.587, "c": 26.792}, "sites": [["Sr", "6c", 0, 0, 0.1356], ["La", "6c", 0, 0, 0.2923], ["Co", "3a", 0, 0, 0], ["W", "6c", 0, 0, 0.4222], ["O", "18h", 0.1558, 0.8442, 0.6261], ["O", "18h", 0.165, 0.835, 0.212]], "relaxed_in": "r²SCAN+U (U = 2.3 eV on Co and 3 eV on W)", "starting_structure": "a calculated one from the Open Quantum Materials Database"}, "ground_state": {"method": "r²SCAN+U", "program": "dft", "energy_above_hull_meV_per_atom": 37, "magnetic_order": "ferromagnetic", "kind_of_order_is_decided_in_this_method": false}, "notes_on_the_results": {"notes": ["The lines' areas aren't calculated. The DFT code gives a magnet's only in a GGA, and in PBEsol without a U this one has no gap, or almost none.", "An imaginary frequency means that in r²SCAN+U the crystal would distort along that vibration. Moving the atoms along the vibration at 190i cm⁻¹ would lower the space group to R-3.", "An imaginary mode, A2g at 190i cm⁻¹, isn't Raman-active, and so isn't among the lines.", "Its harmonic spectrum, by frozen waves, has a mode of 190i cm⁻¹ at Γ, so the crystal may distort at 0 K, and all of this is for the undistorted structure.", "The remaining notes are on the crystal's structure and ground state.", "The magnetic order is undecided, since the lowest states are too close to rank with confidence."]}, "run_times": {"this_property": ["r²SCAN+U finite-difference Γ-point phonons with their ground state (19 atoms, 64 k-points, spin-polarised): 10 min on 16 vCPUs (AMD EPYC).", "PBEsol single point (19 atoms, 32 k-points, spin-polarised): 9 s on 4 vCPUs (AMD EPYC).", "Together these used 2.7 vCPU-hours."]}}